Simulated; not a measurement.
{"formula": "V2OF5", "space_group": "Pc", "property": "refractive index and optical absorption", "method": {"name": "r²SCAN+U by independent particles, moved to HSE06's gap, without excitons, local fields, phonons or spin–orbit coupling", "program": "dft", "known_error": "We have no test on magnets, and in our tests on 54 other crystals with direct gaps over 1.2 eV, it missed the refractive index measured below the gap by 3% on average."}, "notes": ["The onsets share the error of HSE06's gap. In our tests on seven magnetic oxides of Ti or V, HSE06's gap was 0.9 to 2.2 eV wider than the measured one.", "Coordinates of k are in the reciprocal axes of the conventional cell.", "The remaining notes are on the crystal's structure and ground state.", "In our tests on five chlorides and bromides, the gap in r²SCAN with a U was up to 1.5 eV too narrow. We have tested no fluoride, whose gap may be several eV too narrow.", "r²SCAN+U can choose the wrong magnetic order, or give one to a crystal that really has none."], "caution": "Some of these results are doubtful; see the notes after them.", "values": {"refractive_index_at_long_wavelengths": 1.83, "electronic_permittivity": 3.33, "refractive_index_at_589_nm": 1.93, "refractive_index_at_589_nm_by_polarisation": {"along c": 1.71, "along b": 1.98, "perpendicular to the bc plane": 2.1}, "birefringence_at_long_wavelengths": 0.306, "birefringence_at_589_nm": 0.392, "abbe_number": 7.3, "onset_of_direct_absorption_at_1_per_μm_eV": 2.85, "onset_above_band_gap_eV": 0.19, "onset_of_direct_absorption_at_10_per_μm_eV": 3.1, "direct_absorption_at_589_nm_per_μm": 0, "efficiency_of_an_ideal_solar_cell_0.5_μm_thick_by_direct_absorption_percent": 5.8}, "structure": {"cell": {"a": 5.293, "b": 5.103, "c": 7.413, "beta": 93.36}, "sites": [["V", "2a", 0, 0.0017, 0], ["V", "2a", 0.4735, 0.4825, 0.995], ["O", "2a", 0.217, 0.3036, 0.9602], ["F", "2a", 0.3031, 0.196, 0.5548], ["F", "2a", 0.5097, 0.3935, 0.2518], ["F", "2a", 0.7003, 0.1963, 0.9456], ["F", "2a", 0.79, 0.3083, 0.5496], ["F", "2a", 0.9996, 0.1044, 0.2511]], "relaxed_in": "r²SCAN+U (U = 1 eV on V)", "starting_structure": "a calculated one from the Materials Project"}, "ground_state": {"method": "r²SCAN+U", "program": "dft", "energy_above_hull_meV_per_atom": 6, "magnetic_order": "ferromagnetic"}, "notes_on_the_results": {"notes": ["Every transition is moved up by 1.51 eV, which makes the least direct gap 2.84 eV, as in HSE06. The band gap in HSE06 is 2.66 eV, and without phonons nothing is absorbed between the two.", "The transition across r²SCAN+U's least direct gap, at the zone-boundary point k = (0.5, 0, 0), is weak: its Kane energy 2|p|²/m is 0.02 eV, as a mean over polarisations. That is summed over the 2 transitions within about 0.03 eV of the lowest. No transition at that point up to 3.0 eV higher has a mean Kane energy of 1 eV.", "The polarisations' onsets lie close together: their spread, from where one reaches 1 per μm to where all do, is 0.07 eV.", "Up to 10 eV, the mean ε₂, smoothed by 0.1 eV, has peaks of 5.5 at 3.6 eV, 2.1 at 6.3 eV and 3.0 at 7.3 eV.", "Sunlight (AM1.5G) offers 4.4 mA/cm² above the band gap of 2.66 eV, of which a film 500 nm thick on a mirror, with no reflection at its front, absorbs 2.7 by direct transitions. With only the radiative loss of a perfect absorber with that gap, a film's efficiency would be 5.8%. That is as uncertain as the absorption near the edge.", "The shift exceeds the gap that it corrects, so the strength of the absorption near the edge is uncertain. Where that absorption is strong, the index is uncertain too, even at long wavelengths. In a magnet one shift for all transitions is crude, and those within an ion's own shell, which colour many such crystals, are missing.", "The remaining notes are on the crystal's structure and ground state.", "The crystal lies 6 meV per atom above another structure of this formula, one from the Materials Project in space group P3_2."]}, "run_times": {"this_property": ["HSE06 single point with band energies (16 atoms, 32 k-points, bands at 1 k-point, spin-polarised): 1.9 min on 16 vCPUs (Intel Xeon).", "r²SCAN+U single point with independent-particle optics (16 atoms, 192 k-points, 48-point k-mesh for the optics, 135 bands, k·p interpolation between the k-points, spin-polarised): 86 s on 16 vCPUs (Intel Xeon).", "r²SCAN+U single point with independent-particle optics (16 atoms, 192 k-points, 1 k-point for the optics, 41 empty bands, spin-polarised): 1.9 min on 16 vCPUs (Intel Xeon).", "Together these used 84 vCPU-minutes."]}}